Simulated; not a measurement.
{"formula": "Rb2Nb3O5Cl7", "space_group": "C2/c", "property": "Bader charges", "method": {"name": "r²SCAN, with Bader's analysis of the density", "program": "our DFT code", "known_error": "In our tests on over 100 crystals, our DFT code's and VASP's mean charges of an element differed by 0.01 e in the median, and by about 0.3 e at most, in perchlorates, where our DFT code's match a calculation with all the electrons."}, "notes": ["Sites are numbered by element in the order of the structure's list, and are given only where an element's atoms differ by 0.05 e or more.", "A Bader charge is not an oxidation state: in a salt it's usually smaller, and in an alloy it also counts how the atoms share the space.", "Our own script averages the atoms' charges, and gives any maximum of the density on a bond between two like atoms of a non-metal or metalloid to those atoms.", "The remaining notes are on the crystal's structure and ground state.", "The gap in r²SCAN is typically 20 to 30% too narrow, by our tests."], "structure": {"cell": {"a": 17.06, "b": 8.87, "c": 11.129, "beta": 110.92}, "sites": [["Rb", "8f", 0.2005, 0.0429, 0.356], ["Nb", "4e", 0, 0.465, 0.25], ["Nb", "8f", 0.0025, 0.2122, 0.9749], ["O", "4a", 0, 0, 0], ["O", "8f", 0.0012, 0.2873, 0.1229], ["O", "8f", 0.0009, 0.3976, 0.875], ["Cl", "4e", 0, 0.909, 0.25], ["Cl", "8f", 0.1499, 0.21, 0.6219], ["Cl", "8f", 0.1497, 0.4336, 0.3315], ["Cl", "8f", 0.1536, 0.2112, 0.0442]], "relaxed_in": "r²SCAN", "starting_structure": "a calculated one from the Materials Project"}, "values": {"mean_charges_e": {"Rb": 0.89, "Nb": 2.75, "O": -1.09, "Cl": -0.65}, "charges_of_unlike_sites_e": {"Nb1": 2.78, "Nb2": 2.73, "O1": -1.13, "O2": -1.07, "O3": -1.1, "Cl1": -0.73, "Cl2": -0.66, "Cl3": -0.62, "Cl4": -0.64}, "mean_basin_volumes_Å3": {"Rb": 29.0, "Nb": 10.0, "O": 15.4, "Cl": 32.3}}, "ground_state": {"method": "r²SCAN", "program": "our DFT code", "energy_above_hull_meV_per_atom": 0, "magnetic_order": "none"}, "run_times": {"this_property": ["Our DFT code, r²SCAN single point with Bader charges (34 atoms, 60 k-points): 23 s on 16 vCPUs (AMD EPYC)."]}}